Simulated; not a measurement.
{"formula": "Ba3SiN3H", "space_group": "Cmce", "property": "refractive index and optical absorption", "method": {"name": "r²SCAN by independent particles, moved to HSE06's gap, without excitons, local fields, phonons or spin–orbit coupling", "program": "dft", "known_error": "In our tests on 54 crystals with direct gaps over 1.2 eV, it missed the refractive index measured below the gap by 3% on average, while Abbe numbers were about a quarter too high, and absorption near the edge was often only half the measured."}, "notes": ["The onsets share the error of HSE06's gap. In our tests on 150 semiconductors to which it gave 1 to 4 eV, HSE06 missed the measured gap by 0.3 eV on average, and was up to about 1 eV too narrow in ionic ones.", "Coordinates of k are in the reciprocal axes of the conventional cell.", "The remaining notes are on the crystal's structure and ground state.", "The gap in r²SCAN is typically 20 to 30% too narrow, by our tests."], "structure": {"cell": {"a": 5.649, "b": 11.815, "c": 18.027}, "sites": [["Ba", "8f", 0, 0.0621, 0.136], ["Ba", "8f", 0, 0.14, 0.5247], ["Ba", "8f", 0, 0.2466, 0.8179], ["Si", "8f", 0, 0.0629, 0.6932], ["N", "8e", 0.25, 0.4639, 0.25], ["N", "8f", 0, 0.0272, 0.3844], ["N", "8f", 0, 0.2082, 0.6663], ["H", "8f", 0, 0.1361, 0.9701]], "relaxed_in": "r²SCAN", "starting_structure": "a guess, made by putting other elements into another crystal's structure, and relaxing or resizing it with learned potentials"}, "values": {"refractive_index_at_long_wavelengths": 2.32, "electronic_permittivity": 5.37, "refractive_index_at_589_nm": 2.51, "refractive_index_at_589_nm_by_polarisation": {"along a": 2.41, "along b": 2.55, "along c": 2.58}, "birefringence_at_long_wavelengths": 0.119, "birefringence_at_589_nm": 0.17, "abbe_number": null, "onset_of_direct_absorption_at_1_per_μm_eV": 2.62, "onset_above_band_gap_eV": 0.32, "onset_of_direct_absorption_at_10_per_μm_eV": 2.79, "direct_absorption_at_589_nm_per_μm": 0, "efficiency_of_an_ideal_solar_cell_0.5_μm_thick_by_direct_absorption_percent": 9.0}, "ground_state": {"method": "r²SCAN", "program": "dft", "energy_above_hull_meV_per_atom": 0, "magnetic_order": "none"}, "notes_on_the_results": {"notes": ["Every transition is moved up by 0.61 eV, which makes the least direct gap 2.35 eV, as in HSE06. The band gap in HSE06 is 2.30 eV, and without phonons nothing is absorbed between the two.", "The transition across r²SCAN's least direct gap, at the zone-boundary point k = (0, 1, 0), is forbidden or nearly so: its Kane energy 2|p|²/m is under 0.01 eV. The first transition at that point whose mean Kane energy is 1 eV or more lies 0.84 eV higher.", "Some polarisation reaches 1 per μm at 2.59 eV, and at 2.69 eV all of them do, a spread of 0.10 eV. By axis, it is first reached at 2.65 eV along a, 2.59 eV along b and 2.69 eV along c.", "Up to 9 eV, the mean ε₂, smoothed by 0.1 eV, has peaks of 3.2 at 3.3 eV, 4.0 at 3.8 eV, 4.6 at 4.7 eV and 5.3 at 6.6 eV.", "The mean index rises by 0.2796 from 656 to 486 nm, for an Abbe number of 5.4, which doesn't count, since the crystal absorbs at or near those wavelengths.", "Sunlight (AM1.5G) offers 9.0 mA/cm² above the band gap of 2.30 eV, of which a film 500 nm thick on a mirror, with no reflection at its front, absorbs 4.9 by direct transitions. With only the radiative loss of a perfect absorber with that gap, a film's efficiency would be 9.0%."]}, "run_times": {"this_property": ["HSE06 single point with band energies (32 atoms, 24 k-points, bands at 5 k-points): 38 s on 32 vCPUs (Intel Xeon).", "r²SCAN single point with independent-particle optics (32 atoms, 30 k-points, 278 bands, k·p interpolation between the k-points): 3.0 min on 4 vCPUs (Intel Xeon).", "r²SCAN single point with independent-particle optics (32 atoms, 30 k-points, 1 k-point for the optics, 110 empty bands): 89 s on 4 vCPUs (Intel Xeon).", "Together these used 38 vCPU-minutes."]}}